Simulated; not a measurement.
{"formula": "CoCu", "space_group": "P-3m1", "property": "Bader charges", "method": {"name": "r²SCAN, with Bader's analysis of the density", "program": "our DFT code", "known_error": "In our tests on over 100 crystals, our DFT code's and VASP's mean charges of an element differed by 0.01 e in the median, and by about 0.3 e at most, in perchlorates, where our DFT code's match a calculation with all the electrons."}, "notes": ["A Bader charge is not an oxidation state: in a salt it's usually smaller, and in an alloy it also counts how the atoms share the space.", "Our own script averages the atoms' charges, and gives any maximum of the density on a bond between two like atoms of a non-metal or metalloid to those atoms.", "Electrons between the atoms, as in an electride, count as an atom's unless the density has a maximum there.", "The remaining notes are on the crystal's structure and ground state.", "r²SCAN puts the magnetic metals Cr, Fe and Co too low in energy beside many of their compounds, so one that has been made can seem unstable, most of all where that element is among its competing phases.", "r²SCAN can give a metal moments that are too large, or that the real one lacks, and can choose the wrong order."], "caution": "The crystal's structure or ground state is in some doubt; see the notes after the results.", "structure": {"cell": {"a": 2.493, "c": 12.374}, "sites": [["Co", "1a", 0, 0, 0], ["Co", "2d", "1/3", "2/3", 0.1616], ["Cu", "1b", 0, 0, 0.5], ["Cu", "2d", "1/3", "2/3", 0.6688]], "relaxed_in": "r²SCAN", "starting_structure": "a calculated one from the Open Quantum Materials Database"}, "values": {"mean_charges_e": {"Co": 0.02, "Cu": -0.02}, "mean_basin_volumes_Å3": {"Co": 11.0, "Cu": 11.2}}, "ground_state": {"method": "r²SCAN", "program": "our DFT code", "energy_above_hull_meV_per_atom": 52, "magnetic_order": "antiferromagnetic", "kind_of_order_is_decided_in_this_method": false}, "notes_on_the_results": {"notes": ["The remaining notes are on the crystal's structure and ground state.", "Another structure of this formula, one from OQMD in space group P3m1, lies 10 meV per atom below the crystal.", "The magnetic order is undecided, since the lowest states are too close to rank with confidence."]}, "run_times": {"this_property": ["Our DFT code, r²SCAN single point with Bader charges (12 atoms, 800 k-points, spin-polarised): 44 s on 16 vCPUs (Intel Xeon)."]}}